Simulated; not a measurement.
{"material": "amorphous C₇₅H₂₅ at 2.478 g/cm³", "nominal_atomic_percent": {"C": 75.0, "H": 25.0}, "how_its_cells_were_made": "Learned potentials (NEPs) cooled 6 melts of about 120 atoms (starting temperature 4000 K) at 8.8 to 35 K/ps, at the stated density. Of several coolings of each, the amorphous one of lowest energy was annealed by the learned potential PET-MAD. The amorphous ones were 5 from NEP89. VASP, in r²SCAN+rVV10 without spin, then relaxed each glass's atoms at 0 K. Springs hindered gas molecules from forming while it was hot. The density is an input. So fast a quench leaves far more dangling bonds than a real film has, and the composition may really crystallise or unmix.", "remarks": ["Some of these results are doubtful; see the notes after them."], "cell": "Number 5 of 5. One cell's values scatter about the glass's.", "atoms_in_the_cell": {"C": 90, "H": 30}, "structure": {"method": "A learned potential's quench, last relaxed in r²SCAN+rVV10 by our DFT code.", "cubic_cell_side_angstrom": 9.064, "positions_angstrom": {"C": [[6.84, 0.76, 5.47], [6.65, 7.44, 4.76], [2.33, 0.4, 1.17], [8.16, 5.24, 5.84], [7.26, 0.83, 3.16], [1.69, 6.41, 3.5], [8.02, 9.05, 2.25], [1.61, 5.73, 6.66], [3.1, 2.71, 0.57], [8.31, 3.29, 3.86], [0.39, 4.24, 3.43], [4.56, 6.4, 7.48], [6.06, 2.5, 0.8], [7.07, 3.24, 7.63], [6.68, 5.56, 6.34], [3.72, 1.93, 3.72], [5.3, 8.4, 2.41], [5.91, 2.67, 3.9], [0.34, 0.38, 8.88], [8.99, 1.96, 4.26], [0.36, 2.74, 5.48], [8.49, 6.95, 0.91], [7.14, 2.71, 3.01], [2.43, 4.98, 7.69], [1.15, 1.57, 8.6], [5.86, 0.32, 3.4], [6.56, 6.14, 8.82], [2.11, 7.55, 4.27], [5.33, 1.53, 1.62], [8.82, 5.05, 8.28], [6.33, 0.85, 7.96], [4.2, 0.36, 6.41], [8.56, 6.07, 4.69], [2.32, 4.6, 1.94], [3.2, 2.53, 8.13], [5.32, 4.0, 4.26], [6.09, 6.25, 7.57], [0.72, 7.35, 0.83], [8.55, 3.57, 8.1], [3.1, 0.25, 9.02], [8.03, 7.39, 4.65], [5.9, 8.74, 4.78], [5.1, 1.64, 3.18], [3.97, 5.06, 7.76], [0.24, 0.31, 2.24], [1.18, 8.42, 4.92], [4.4, 9.04, 8.99], [6.91, 3.27, 1.58], [6.11, 2.06, 5.41], [7.32, 0.54, 6.88], [6.0, 5.12, 4.03], [2.72, 0.49, 6.69], [1.3, 3.74, 2.5], [1.24, 2.42, 2.13], [0.78, 1.42, 3.09], [8.84, 8.53, 4.64], [4.2, 4.85, 0.3], [6.27, 7.55, 1.71], [7.87, 5.66, 0.23], [0.07, 5.75, 6.97], [7.75, 4.54, 1.33], [6.94, 3.1, 6.11], [0.5, 5.59, 3.85], [2.07, 3.51, 7.66], [3.74, 6.53, 2.21], [4.6, 2.65, 7.44], [4.66, 1.83, 6.1], [3.57, 7.95, 4.26], [1.93, 1.88, 1.0], [5.74, 6.56, 0.88], [8.16, 3.67, 5.4], [4.72, 4.04, 6.86], [2.55, 5.85, 2.56], [8.03, 0.79, 4.5], [6.22, 4.21, 6.75], [0.99, 8.8, 1.11], [6.01, 2.34, 8.3], [5.0, 0.26, 1.24], [5.96, 6.16, 5.07], [4.44, 8.59, 5.18], [1.61, 0.2, 5.99], [4.18, 7.58, 2.99], [5.1, 0.02, 7.69], [3.71, 2.51, 5.15], [4.5, 6.07, 1.09], [4.22, 3.94, 5.3], [7.58, 7.87, 1.59], [0.7, 2.9, 8.15], [2.5, 1.17, 7.98], [3.13, 4.1, 0.98]], "H": [[3.48, 4.71, 5.07], [3.25, 2.67, 3.08], [2.0, 3.32, 6.61], [3.13, 1.03, 3.74], [0.4, 8.72, 8.07], [8.37, 0.59, 0.02], [1.49, 6.82, 0.29], [6.73, 0.4, 8.86], [5.56, 8.12, 7.5], [2.7, 2.39, 5.49], [4.19, 6.8, 6.55], [7.62, 8.56, 7.0], [8.76, 4.17, 1.35], [8.21, 1.15, 7.01], [1.96, 6.76, 6.62], [8.86, 6.81, 7.07], [4.92, 6.34, 5.27], [7.69, 5.11, 2.24], [3.97, 2.27, 1.06], [4.18, 7.07, 8.24], [2.86, 0.16, 2.08], [0.74, 0.58, 6.49], [0.5, 2.2, 6.38], [1.67, 0.99, 3.54], [1.22, 3.33, 5.23], [0.66, 5.07, 8.87], [1.78, 5.31, 5.67], [6.77, 5.18, 3.3], [2.17, 5.43, 8.64], [5.1, 4.24, 0.37]]}}, "density": {"method": "It's an input.", "g_per_cm3": 2.48}, "pressure": {"method": "The static pressure at that density, in r²SCAN+rVV10 by our DFT code.", "known_error": "It was within 1.5 GPa of VASP's in 19 films. It depends on the quench, and isn't a prediction of a deposited film's stress.", "gpa": 8.5}, "thermal_conductivity": {"method": "Calculated by the harmonic theory of Allen and Feldman, in r²SCAN+rVV10 without spin, by our plane-wave PAW DFT code. That relaxed the cell's atoms again at its volume, to 0.003 eV/Å, and found its force constants by perturbation theory, at 500 eV and the k-point (¼, ¼, ¼). They were interpolated to 4×4×4 wavevectors. The long-ranged forces of the Born charges are left out in this cell, where the filled and empty levels at that k-point, which may be a defect's, lie within 0.5 eV, and the levels there are smeared by 0.05 eV. A mode's diffusivity sums its couplings to the others by the heat flux, and we gave that sum's delta function a Gaussian's standard deviation of 2.8 meV, which is four spacings of the lower half of the modes. The modes have Bose–Einstein statistics, and the structure is frozen at every temperature. Anharmonicity, the long free paths of sound waves, any electrons' heat and a film's interfaces are left out.", "known_error": "It failed its check, and can read far too low. For 17 films of silicon nitride, silicon and carbon at room temperature, it gave a median 0.7 of the measured value, and 0.4 to 1.0 for eight in ten. It told them apart no better than one constant does. Hydrogenated silicon came out at a third of the measured value, and a bulk diamond-like carbon at under a tenth. Three carbon films read 0.8 to 1.5 at room temperature, and 0.4 to 0.9 at 100 K.", "cautions": ["Some of these results are doubtful; see the notes after them."], "at_300_k_w_per_m_k": 1.7, "along_x_y_and_z_at_300_k_w_per_m_k": [1.82, 1.66, 1.62], "by_temperature_w_per_m_k": {"100 K": 0.414, "150 K": 0.768, "200 K": 1.12, "250 K": 1.43, "300 K": 1.7, "400 K": 2.12, "500 K": 2.4, "600 K": 2.59}, "notes_on_the_results": {"cautions": ["In this cell, halving or doubling the Gaussian changes the value at 100 K by 30%."]}}, "notes_on_the_results": {"remarks": ["1 of the 6 melts ended with crystallites or stacked layers, and is left out."]}, "run_times": ["r²SCAN+rVV10 relaxation, perturbation theory and Allen–Feldman sums in our DFT code (120 atoms): 456 s on 16 vCPUs (AMD EPYC)."]}